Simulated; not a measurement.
{"film": "amorphous GeSe₂", "gas": "HBr", "bond": "Ge–Se", "reaction": "Ge–Se + HBr → Ge–Br + H–Se", "method": "Plane-wave PAW DFT in VASP 6.6.1, at Γ, in fixed periodic cells with one molecule and no spin. The learned potential PET-MAD, with D3(BJ), proposed paths from each bond's roomiest sides, chose the bonds that DFT repeats, and chose the optimiser's steps. r²SCAN+rVV10 converged every minimum and saddle on its own forces at 400 eV, and relaxed down both sides of each saddle. Vibrations, and the energies that an outcome or a doubt quotes, are also at those settings. The other energies are single points at those structures, at 600 eV and with harder PAW datasets for most non-metals, in r²SCAN+rVV10, r²SCAN, rev-vdW-DF2 and PBE0-D3(BJ), of which the last three may prefer other structures. The top and the products were also tried as a triplet and with opposed spins, in r²SCAN+rVV10.", "cells": "The film is modelled by 6 periodic cells, with no surface, which were chosen from 10 for a low energy and a wide gap. First a learned NEP potential quenched them from the melt at a median of about 0.5 K/ps under 0.3 GPa, and the learned PET-MAD-S 1.6 annealed those. r²SCAN, in an earlier build of our DFT code, then aged each by keeping whichever of over 100 local disturbances lowered it, and r²SCAN+rVV10 relaxed it to zero stress. This record uses 3 of them, with their atoms relaxed again in VASP.", "atoms_in_a_cell": {"Ge": 34, "Se": 68}, "check_against_measurements": "These reactions missed our check against the literature, which is thin, and covers only H₂O and H₂ at Si–O, Ge–O, Si–Si and Si–N. With zero-point energies, r²SCAN+rVV10's lowest energies of reaction were 0.5 to 1.6 eV under four measured enthalpies, in silica, a sodium silicate and amorphous silicon, with one sign right. That mean error of 1.1 eV, or 530% of their size, misses both our first mark of 35% and the looser 0.3 eV that replaced it. Looking afterwards, we found each measured value between our lowest and typical ones, so these quickly made cells' most strained bonds are probably weaker than those that such measurements see. Only two of three measured orders were right, as H₂ came out harder to free from silicon than from its nitride. Two barriers met their mark of 25% on average, which says little: H₂'s release from silicon was 36% too high, and SiO₂'s typical barrier for H₂O matched a value that a model only extrapolates from the growth of cracks.", "known_errors": "In 14 such reactions of small molecules, all four functionals put the top too low against CCSD(T), by 0.16 to 0.23 eV on average (12 to 18%). So their agreement doesn't bound the error, and a rate may be 10³ to 10⁴ times too high at 25 °C, though tunnelling would raise the true one. Their energies of reaction were 0.03 to 0.05 eV off (4 to 8%). At 26 bonds in films, none of them a sulphide or selenide, our second DFT code agreed in r²SCAN+rVV10 to about 0.01 eV (1 to 2%). So did a 2×2×2 mesh, but for In₂O₃ and silicon's Si–Si, where it was 0.05 to 0.08 eV higher (3 to 13%). The search can miss the molecule's lowest pose near a bond, which leaves a barrier too low. The rest is by the learned potential. In a cell twice as wide, tops moved by 0.05 eV on average (3%) and products by 0.08 eV (13%), mostly down. The choice of random bonds leaves a typical value unsure by about 0.2 eV (11% of a top, and 27% of an energy of reaction), and a lowest value depends on these cells' few most strained bonds. In eight cases of silicon's compounds with no metal, a search with twice the effort moved no lowest or median top or energy of reaction by over 0.07 eV (7% of their mean size).", "definitions": "The molecule H–Y splits across one of the film's bonds M–X, to give M–Y and X–H. Here M is Ge, X is Se, and Y is the molecule's Br. Energies over the free gas include the strain of making room in a cell of fixed volume, which a surface would spare, and which can outweigh the bonds' own energies in a dense film or for a large molecule. The molecule reacts alone, inside the film. A second molecule, a surface, a charge or a radical can lower the barrier greatly. Other reactions, as where H goes to an atom that isn't bonded to M, weren't searched, and may be easier or end lower. These products too may lie lower once they have moved further apart. The top is the path's highest saddle, and the barrier counts from the lowest minimum found before it, which is usually the intact molecule near the bond or bound to M. Its way through the film to that minimum isn't included, and may be the slower step. The potential also proposed other forms of the molecule and of the products near the path's two ends, and the ways between those and the path weren't followed. The energy of reaction is that of the products' lowest form found. Where the film relaxed lower once the gas was taken away, energies count from that. Rates are for one bond, by harmonic transition-state theory, with no tunnelling or back reaction. Only the molecule, M, X and X's own H vibrate, none more softly than 60 cm⁻¹. A prefactor goes with the barrier as given, and so holds the zero-point term. The rate at 1 bar is the rate once there times the chance that a molecule is there, in equilibrium with an ideal gas, and free energies have each gas at 1 bar. The film needn't last at these temperatures.", "search": "The cells have 393 such bonds. The potential searched 24 at random, and 24 more whose tops or products were their cell's lowest in a quicker look at the rest. At the random ones it found a saddle at 19, other bonds reacting too or instead at 3, the molecule splitting at another bond first at 1 and products that didn't last at 1. Those counts aren't DFT's. At each bond with a barrier the potential then tried eight more poses of the intact molecule, and any in which the film had moved far or settled was passed over. DFT relaxed the lowest if it looked likely to add at least 0.08 eV and a tenth to the barrier, beyond any lasting change of the film at the path's start. ", "summary_eV": {"the lowest top over the free gas": {"r²SCAN+rVV10": 0.16, "r²SCAN": 0.47, "rev-vdW-DF2": 0.01, "PBE0-D3(BJ)": 0.06}, "the barrier at the bond with the lowest top": {"r²SCAN+rVV10": 0.59, "r²SCAN": 0.62, "rev-vdW-DF2": 0.5, "PBE0-D3(BJ)": 0.57}, "the lowest energy of reaction": {"r²SCAN+rVV10": -0.22, "r²SCAN": 0.08, "rev-vdW-DF2": -0.2, "PBE0-D3(BJ)": -0.29}, "a typical top over the free gas": {"r²SCAN+rVV10": 0.99, "r²SCAN": 1.3, "rev-vdW-DF2": 0.81, "PBE0-D3(BJ)": 0.94, "note": "It's over 3 bonds. M and X stay bonded at 1 of them. A doubt at one of them: The path's stretches weren't all joined by saddles' own descents, so it may have a further hump."}, "a typical barrier": {"r²SCAN+rVV10": 0.93, "r²SCAN": 0.94, "rev-vdW-DF2": 0.82, "PBE0-D3(BJ)": 0.98, "note": "It's over 3 bonds. M and X stay bonded at 1 of them. A doubt at one of them: The path's stretches weren't all joined by saddles' own descents, so it may have a further hump."}, "a typical energy of reaction": {"r²SCAN+rVV10": 0.36, "r²SCAN": 0.68, "rev-vdW-DF2": 0.22, "PBE0-D3(BJ)": 0.25, "note": "It's over 3 bonds. M and X stay bonded at 1 of them."}}, "methods_agree_on": {"the sign of the lowest energy of reaction": false, "the sign of a typical energy of reaction": true, "the order of the bonds' tops": false, "the order of their energies of reaction": false}, "bonds": [{"cell": 1, "atoms_M_and_X": [27, 77], "chosen_for": "a low top", "outcome": "The path has 3 saddles. The barrier counts from another minimum of the molecule's, which lies 0.14 eV under the path's start. The products' lowest form is 0.10 eV under the path's own end.", "over_the_free_gas_and_the_bare_film_eV": {"before the top": {"r²SCAN+rVV10": -0.46, "r²SCAN": -0.16, "rev-vdW-DF2": -0.5, "PBE0-D3(BJ)": -0.53}, "top": {"r²SCAN+rVV10": 0.19, "r²SCAN": 0.49, "rev-vdW-DF2": 0.05, "PBE0-D3(BJ)": 0.21}, "products": {"r²SCAN+rVV10": -0.05, "r²SCAN": 0.25, "rev-vdW-DF2": 0.02, "PBE0-D3(BJ)": -0.22}}, "barrier_eV": {"r²SCAN+rVV10": 0.65, "r²SCAN": 0.65, "rev-vdW-DF2": 0.55, "PBE0-D3(BJ)": 0.75}, "r²SCAN+rVV10": {"zero-point_energies_to_add_eV": {"before the top": 0.03, "top": 0.01, "products": 0.05}, "top's_imaginary_wavenumber_with_the_rest_of_the_film_held_per_cm": 287, "each_step's_start,_saddle_and_end_over_the_path's_start,_at_the_search's_settings,_eV": [[0.0, 0.51, 0.4], [0.4, 0.44, 0.34], [0.34, 0.4, 0.39]], "film_relaxed_lower_by_eV": 0.18, "bare_film": {"M's_neighbours_Å": "Se 2.36, Se 2.38, Se 2.39, Se 2.42", "X's_neighbours_Å": "Ge 2.39, Ge 2.40", "angles_at_X_from_M_degrees": [103], "distances_Å": {"M–X": 2.39}, "Bader_charges": {"M": 0.95, "X": -0.5}, "gap_at_Γ_eV": {"r²SCAN+rVV10": 1.24, "PBE0-D3(BJ)": 2.58}}, "before the top": {"distances_Å": {"M–X": 2.38, "M–Y": 4.22, "Y–H": 1.48, "X–H": 4.4}, "Bader_charges": {"M": 0.94, "X": -0.48, "Y": -0.27, "H": 0.18}, "Y's_neighbours_Å": "H 1.48", "gap_at_Γ_eV": {"r²SCAN+rVV10": 1.36, "PBE0-D3(BJ)": 2.58}}, "top": {"distances_Å": {"M–X": 2.51, "M–Y": 3.28, "Y–H": 2.24, "X–H": 1.52}, "Bader_charges": {"M": 0.97, "X": -0.21, "Y": -0.55, "H": 0.1}, "gap_at_Γ_eV": {"r²SCAN+rVV10": 1.23, "PBE0-D3(BJ)": 2.55}}, "products": {"distances_Å": {"M–X": 4.05, "M–Y": 2.36, "Y–H": 3.77, "X–H": 1.49}, "Bader_charges": {"M": 1.05, "X": -0.2, "Y": -0.42, "H": -0.04}, "Y's_neighbours_Å": "Ge 2.36", "gap_at_Γ_eV": {"r²SCAN+rVV10": 1.38, "PBE0-D3(BJ)": 2.62}}, "atoms_about_M_at_the_top_Å": "Ge(M) 0.00 0.00 0.00; Se 0.81 2.22 -0.16; Se -1.76 -0.29 1.56; Se 1.86 -1.31 0.71; Se(X) -0.54 -0.41 -2.42; H(H) -1.08 -1.76 -2.01; Br(Y) -0.03 -3.21 -0.66; Ge -2.43 1.04 -3.11", "rates": {"25 °C": {"log10_prefactor_per_s": 12.9, "log10_rate_once_there_per_s": 1.9, "log10_rate_at_1_bar_per_s": 1.7, "its_range_over_the_methods": [-2.9, 3.6], "free_energy_of_reaction_eV": 0.43}, "400 °C": {"log10_prefactor_per_s": 12.9, "log10_rate_once_there_per_s": 8.0, "log10_rate_at_1_bar_per_s": 4.2, "its_range_over_the_methods": [1.9, 5.2], "free_energy_of_reaction_eV": 0.96}, "900 °C": {"log10_prefactor_per_s": 12.9, "log10_rate_once_there_per_s": 10.1, "log10_rate_at_1_bar_per_s": 5.0, "its_range_over_the_methods": [3.8, 5.7], "free_energy_of_reaction_eV": 1.63}}}, "doubts": ["Some of these results are doubtful; see the notes after them."], "notes_on_the_results": {"doubts": ["The path's own end is only 0.12 eV under its top, so the way on to the products' lowest form may pass higher."]}}, {"cell": 1, "atoms_M_and_X": [29, 87], "chosen_for": "being typical", "outcome": "The path has one saddle. The barrier counts from another minimum of the molecule's, which lies 0.03 eV under the path's start. The products' lowest form is 0.06 eV under the path's own end.", "over_the_free_gas_and_the_bare_film_eV": {"before the top": {"r²SCAN+rVV10": 0.62, "r²SCAN": 0.94, "rev-vdW-DF2": 0.53, "PBE0-D3(BJ)": 0.46}, "top": {"r²SCAN+rVV10": 1.06, "r²SCAN": 1.39, "rev-vdW-DF2": 0.84, "PBE0-D3(BJ)": 1.02}, "products": {"r²SCAN+rVV10": 0.33, "r²SCAN": 0.66, "rev-vdW-DF2": 0.29, "PBE0-D3(BJ)": 0.13}}, "barrier_eV": {"r²SCAN+rVV10": 0.44, "r²SCAN": 0.45, "rev-vdW-DF2": 0.31, "PBE0-D3(BJ)": 0.56}, "r²SCAN+rVV10": {"zero-point_energies_to_add_eV": {"before the top": 0.03, "top": 0.0, "products": 0.05}, "top's_imaginary_wavenumber_with_the_rest_of_the_film_held_per_cm": 168, "bare_film": {"M's_neighbours_Å": "Se 2.36, Se 2.37, Se 2.38, Se 2.41", "X's_neighbours_Å": "Ge 2.35, Ge 2.36", "angles_at_X_from_M_degrees": [102], "distances_Å": {"M–X": 2.36}, "Bader_charges": {"M": 0.96, "X": -0.49}, "gap_at_Γ_eV": {"r²SCAN+rVV10": 1.29, "PBE0-D3(BJ)": 2.59}}, "before the top": {"distances_Å": {"M–X": 2.36, "M–Y": 3.6, "Y–H": 1.51, "X–H": 3.78}, "Bader_charges": {"M": 0.97, "X": -0.45, "Y": -0.31, "H": 0.2}, "Y's_neighbours_Å": "H 1.51", "gap_at_Γ_eV": {"r²SCAN+rVV10": 1.24, "PBE0-D3(BJ)": 2.4}}, "top": {"distances_Å": {"M–X": 2.55, "M–Y": 2.91, "Y–H": 1.99, "X–H": 1.57}, "Bader_charges": {"M": 0.95, "X": -0.26, "Y": -0.51, "H": 0.13}, "gap_at_Γ_eV": {"r²SCAN+rVV10": 0.84, "PBE0-D3(BJ)": 2.01}}, "products": {"distances_Å": {"M–X": 3.11, "M–Y": 2.34, "Y–H": 4.67, "X–H": 1.48}, "Bader_charges": {"M": 1.08, "X": -0.18, "Y": -0.44, "H": -0.02}, "Y's_neighbours_Å": "Ge 2.34", "gap_at_Γ_eV": {"r²SCAN+rVV10": 1.34, "PBE0-D3(BJ)": 2.62}}, "atoms_about_M_at_the_top_Å": "Ge(M) 0.00 0.00 0.00; Se 0.09 0.25 -2.40; Se 1.69 1.46 0.95; Se 0.93 -2.19 0.55; Se(X) -2.08 1.46 -0.12; H(H) -2.30 0.73 1.25; Br(Y) -1.31 -0.38 2.57; Ge -1.62 3.41 1.28; Se -4.54 -0.77 2.32", "rates": {"25 °C": {"log10_prefactor_per_s": 13.1, "log10_rate_once_there_per_s": 5.7, "log10_rate_at_1_bar_per_s": -12.7, "its_range_over_the_methods": [-18.4, -9.1], "free_energy_of_reaction_eV": 0.82}, "400 °C": {"log10_prefactor_per_s": 13.0, "log10_rate_once_there_per_s": 9.7, "log10_rate_at_1_bar_per_s": -2.7, "its_range_over_the_methods": [-5.2, -1.1], "free_energy_of_reaction_eV": 1.36}, "900 °C": {"log10_prefactor_per_s": 12.9, "log10_rate_once_there_per_s": 11.1, "log10_rate_at_1_bar_per_s": 0.9, "its_range_over_the_methods": [-0.5, 1.8], "free_energy_of_reaction_eV": 2.05}}}}, {"cell": 2, "atoms_M_and_X": [12, 94], "chosen_for": "a low top", "outcome": "The path has one saddle. The barrier counts from another minimum of the molecule's, which lies 0.08 eV under the path's start.", "over_the_free_gas_and_the_bare_film_eV": {"before the top": {"r²SCAN+rVV10": -0.43, "r²SCAN": -0.15, "rev-vdW-DF2": -0.48, "PBE0-D3(BJ)": -0.5}, "top": {"r²SCAN+rVV10": 0.16, "r²SCAN": 0.47, "rev-vdW-DF2": 0.01, "PBE0-D3(BJ)": 0.06}, "products": {"r²SCAN+rVV10": -0.18, "r²SCAN": 0.14, "rev-vdW-DF2": -0.26, "PBE0-D3(BJ)": -0.37}}, "barrier_eV": {"r²SCAN+rVV10": 0.59, "r²SCAN": 0.62, "rev-vdW-DF2": 0.5, "PBE0-D3(BJ)": 0.57}, "r²SCAN+rVV10": {"zero-point_energies_to_add_eV": {"before the top": 0.03, "top": -0.02, "products": 0.05}, "top's_imaginary_wavenumber_with_the_rest_of_the_film_held_per_cm": 40, "bare_film": {"M's_neighbours_Å": "Se 2.50, Se 2.52, Se 2.53", "X's_neighbours_Å": "Ge 2.32, Ge 2.50", "angles_at_X_from_M_degrees": [93], "distances_Å": {"M–X": 2.5}, "Bader_charges": {"M": 0.7, "X": -0.56}, "gap_at_Γ_eV": {"r²SCAN+rVV10": 1.28, "PBE0-D3(BJ)": 2.39}}, "before the top": {"distances_Å": {"M–X": 2.51, "M–Y": 7.47, "Y–H": 1.45, "X–H": 6.05}, "Bader_charges": {"M": 0.7, "X": -0.56, "Y": -0.22, "H": 0.16}, "Y's_neighbours_Å": "H 1.45", "gap_at_Γ_eV": {"r²SCAN+rVV10": 1.28, "PBE0-D3(BJ)": 2.4}}, "top": {"distances_Å": {"M–X": 3.18, "M–Y": 3.28, "Y–H": 1.67, "X–H": 1.76}, "Bader_charges": {"M": 0.74, "X": -0.47, "Y": -0.45, "H": 0.2}, "gap_at_Γ_eV": {"r²SCAN+rVV10": 1.42, "PBE0-D3(BJ)": 2.61}}, "products": {"distances_Å": {"M–X": 3.46, "M–Y": 2.49, "Y–H": 2.3, "X–H": 1.5}, "Bader_charges": {"M": 0.75, "X": -0.2, "Y": -0.51, "H": 0.02}, "Y's_neighbours_Å": "Ge 2.49", "gap_at_Γ_eV": {"r²SCAN+rVV10": 1.26, "PBE0-D3(BJ)": 2.44}}, "atoms_about_M_at_the_top_Å": "Ge(M) 0.00 0.00 0.00; Se 0.95 -2.30 -0.32; Se 0.98 1.31 -1.98; Se 2.40 0.76 1.39; H(H) -2.48 -0.50 -1.43; Se(X) -2.66 1.23 -1.24; Br(Y) -2.03 -2.11 -1.48; Ge -3.84 0.93 0.71", "rates": {"25 °C": {"log10_prefactor_per_s": 12.7, "log10_rate_once_there_per_s": 2.8, "log10_rate_at_1_bar_per_s": 2.4, "its_range_over_the_methods": [-2.7, 4.3], "free_energy_of_reaction_eV": 0.29}, "400 °C": {"log10_prefactor_per_s": 12.2, "log10_rate_once_there_per_s": 7.8, "log10_rate_at_1_bar_per_s": 4.0, "its_range_over_the_methods": [1.6, 5.1], "free_energy_of_reaction_eV": 0.84}, "900 °C": {"log10_prefactor_per_s": 12.0, "log10_rate_once_there_per_s": 9.5, "log10_rate_at_1_bar_per_s": 4.6, "its_range_over_the_methods": [3.3, 5.2], "free_energy_of_reaction_eV": 1.52}}}}, {"cell": 2, "atoms_M_and_X": [18, 50], "chosen_for": "low products", "outcome": "The path has one saddle. The products' lowest form is 0.09 eV under the path's own end. M and X are still bonded at the path's end, so any barrier to their parting isn't included.", "over_the_free_gas_and_the_bare_film_eV": {"before the top": {"r²SCAN+rVV10": -0.1, "r²SCAN": 0.21, "rev-vdW-DF2": -0.13, "PBE0-D3(BJ)": -0.25}, "top": {"r²SCAN+rVV10": 0.27, "r²SCAN": 0.58, "rev-vdW-DF2": 0.24, "PBE0-D3(BJ)": 0.13}, "products": {"r²SCAN+rVV10": -0.22, "r²SCAN": 0.08, "rev-vdW-DF2": -0.2, "PBE0-D3(BJ)": -0.29}}, "barrier_eV": {"r²SCAN+rVV10": 0.37, "r²SCAN": 0.37, "rev-vdW-DF2": 0.37, "PBE0-D3(BJ)": 0.39}, "r²SCAN+rVV10": {"zero-point_energies_to_add_eV": {"before the top": 0.02, "top": -0.02, "products": 0.06}, "top's_imaginary_wavenumber_with_the_rest_of_the_film_held_per_cm": 106, "bare_film": {"M's_neighbours_Å": "Se 2.44, Se 2.48", "X's_neighbours_Å": "Ge 2.37, Ge 2.44", "angles_at_X_from_M_degrees": [94], "distances_Å": {"M–X": 2.44}, "Bader_charges": {"M": 0.7, "X": -0.53}, "gap_at_Γ_eV": {"r²SCAN+rVV10": 1.28, "PBE0-D3(BJ)": 2.39}}, "before the top": {"distances_Å": {"M–X": 2.5, "M–Y": 4.5, "Y–H": 1.51, "X–H": 2.01}, "Bader_charges": {"M": 0.71, "X": -0.53, "Y": -0.32, "H": 0.2}, "Y's_neighbours_Å": "H 1.51", "gap_at_Γ_eV": {"r²SCAN+rVV10": 1.29, "PBE0-D3(BJ)": 2.4}}, "top": {"distances_Å": {"M–X": 2.56, "M–Y": 2.95, "Y–H": 1.65, "X–H": 1.76}, "Bader_charges": {"M": 0.75, "X": -0.45, "Y": -0.4, "H": 0.21}, "gap_at_Γ_eV": {"r²SCAN+rVV10": 1.23, "PBE0-D3(BJ)": 2.33}}, "products": {"distances_Å": {"M–X": 2.95, "M–Y": 2.43, "Y–H": 2.92, "X–H": 1.48}, "Bader_charges": {"M": 0.8, "X": -0.18, "Y": -0.52, "H": -0.02}, "Y's_neighbours_Å": "Ge 2.43", "gap_at_Γ_eV": {"r²SCAN+rVV10": 1.41, "PBE0-D3(BJ)": 2.52}}, "atoms_about_M_at_the_top_Å": "Ge(M) 0.00 0.00 0.00; Se -0.78 -2.24 0.67; Se(X) -1.84 1.63 0.73; H(H) -0.74 1.42 2.09; Br(Y) 0.65 0.83 2.76; Ge -0.56 3.51 -0.11", "rates": {"25 °C": {"log10_prefactor_per_s": 13.2, "log10_rate_once_there_per_s": 7.0, "log10_rate_at_1_bar_per_s": 1.0, "its_range_over_the_methods": [-4.3, 3.2], "free_energy_of_reaction_eV": 0.25}, "400 °C": {"log10_prefactor_per_s": 12.8, "log10_rate_once_there_per_s": 10.1, "log10_rate_at_1_bar_per_s": 3.3, "its_range_over_the_methods": [1.0, 4.3], "free_energy_of_reaction_eV": 0.78}, "900 °C": {"log10_prefactor_per_s": 12.8, "log10_rate_once_there_per_s": 11.2, "log10_rate_at_1_bar_per_s": 4.3, "its_range_over_the_methods": [3.0, 4.9], "free_energy_of_reaction_eV": 1.45}}}}, {"cell": 3, "atoms_M_and_X": [14, 75], "chosen_for": "being typical", "outcome": "The path has one saddle. M and X stay bonded in the products.", "over_the_free_gas_and_the_bare_film_eV": {"before the top": {"r²SCAN+rVV10": 0.06, "r²SCAN": 0.38, "rev-vdW-DF2": -0.02, "PBE0-D3(BJ)": 0.0}, "top": {"r²SCAN+rVV10": 1.06, "r²SCAN": 1.35, "rev-vdW-DF2": 0.86, "PBE0-D3(BJ)": 0.96}, "products": {"r²SCAN+rVV10": 0.69, "r²SCAN": 0.99, "rev-vdW-DF2": 0.44, "PBE0-D3(BJ)": 0.66}}, "barrier_eV": {"r²SCAN+rVV10": 0.99, "r²SCAN": 0.97, "rev-vdW-DF2": 0.88, "PBE0-D3(BJ)": 0.96}, "r²SCAN+rVV10": {"zero-point_energies_to_add_eV": {"before the top": 0.04, "top": 0.02, "products": 0.05}, "top's_imaginary_wavenumber_with_the_rest_of_the_film_held_per_cm": 109, "bare_film": {"M's_neighbours_Å": "Se 2.48, Se 2.49, Se 2.65", "X's_neighbours_Å": "Ge 2.44, Ge 2.51, Ge 2.65", "angles_at_X_from_M_degrees": [97, 105], "distances_Å": {"M–X": 2.65}, "Bader_charges": {"M": 0.66, "X": -0.54}, "gap_at_Γ_eV": {"r²SCAN+rVV10": 1.04, "PBE0-D3(BJ)": 2.25}}, "before the top": {"distances_Å": {"M–X": 2.65, "M–Y": 3.7, "Y–H": 1.45, "X–H": 7.0}, "Bader_charges": {"M": 0.67, "X": -0.54, "Y": -0.2, "H": 0.16}, "Y's_neighbours_Å": "H 1.45", "gap_at_Γ_eV": {"r²SCAN+rVV10": 1.07, "PBE0-D3(BJ)": 2.28}}, "top": {"distances_Å": {"M–X": 2.97, "M–Y": 2.91, "Y–H": 1.46, "X–H": 2.67}, "Bader_charges": {"M": 0.74, "X": -0.59, "Y": -0.14, "H": 0.16}, "gap_at_Γ_eV": {"r²SCAN+rVV10": 1.08, "PBE0-D3(BJ)": 2.29}}, "products": {"distances_Å": {"M–X": 3.03, "M–Y": 2.5, "Y–H": 4.97, "X–H": 1.49}, "Bader_charges": {"M": 0.77, "X": -0.2, "Y": -0.54, "H": -0.01}, "Y's_neighbours_Å": "Ge 2.50", "gap_at_Γ_eV": {"r²SCAN+rVV10": 1.04, "PBE0-D3(BJ)": 2.25}}, "atoms_about_M_at_the_top_Å": "Ge(M) 0.00 0.00 0.00; Se 0.93 -2.28 -0.27; Se -0.02 -0.04 2.48; H(H) -2.40 1.38 -0.34; Br(Y) -2.90 0.02 -0.20; Se(X) -0.32 2.94 0.24; Ge -0.76 3.70 2.51; Ge -1.55 4.01 -1.51; Se -3.87 3.93 -0.88", "rates": {"25 °C": {"log10_prefactor_per_s": 13.1, "log10_rate_once_there_per_s": -3.7, "log10_rate_at_1_bar_per_s": -12.8, "its_range_over_the_methods": [-17.8, -9.4], "free_energy_of_reaction_eV": 1.16}, "400 °C": {"log10_prefactor_per_s": 13.0, "log10_rate_once_there_per_s": 5.6, "log10_rate_at_1_bar_per_s": -2.5, "its_range_over_the_methods": [-4.7, -1.0], "free_energy_of_reaction_eV": 1.68}, "900 °C": {"log10_prefactor_per_s": 13.0, "log10_rate_once_there_per_s": 8.8, "log10_rate_at_1_bar_per_s": 1.2, "its_range_over_the_methods": [-0.1, 2.1], "free_energy_of_reaction_eV": 2.34}}}}, {"cell": 3, "atoms_M_and_X": [25, 75], "chosen_for": "being typical", "outcome": "The path has 2 saddles. ", "over_the_free_gas_and_the_bare_film_eV": {"before the top": {"r²SCAN+rVV10": -0.5, "r²SCAN": -0.23, "rev-vdW-DF2": -0.54, "PBE0-D3(BJ)": -0.58}, "top": {"r²SCAN+rVV10": 0.85, "r²SCAN": 1.16, "rev-vdW-DF2": 0.72, "PBE0-D3(BJ)": 0.83}, "products": {"r²SCAN+rVV10": 0.05, "r²SCAN": 0.38, "rev-vdW-DF2": -0.07, "PBE0-D3(BJ)": -0.04}}, "barrier_eV": {"r²SCAN+rVV10": 1.35, "r²SCAN": 1.38, "rev-vdW-DF2": 1.26, "PBE0-D3(BJ)": 1.41}, "r²SCAN+rVV10": {"zero-point_energies_to_add_eV": {"before the top": 0.03, "top": -0.03, "products": 0.05}, "top's_imaginary_wavenumber_with_the_rest_of_the_film_held_per_cm": 646, "each_step's_start,_saddle_and_end_over_the_path's_start,_at_the_search's_settings,_eV": [[-0.23, 0.39, 0.26], [0.26, 1.11, 0.37]], "bare_film": {"M's_neighbours_Å": "Se 2.36, Se 2.37, Ge 2.47, Se 2.51", "X's_neighbours_Å": "Ge 2.44, Ge 2.51, Ge 2.65", "angles_at_X_from_M_degrees": [105, 111], "distances_Å": {"M–X": 2.51}, "Bader_charges": {"M": 0.73, "X": -0.54}, "gap_at_Γ_eV": {"r²SCAN+rVV10": 1.04, "PBE0-D3(BJ)": 2.25}}, "before the top": {"distances_Å": {"M–X": 2.5, "M–Y": 3.84, "Y–H": 1.5, "X–H": 3.33}, "Bader_charges": {"M": 0.74, "X": -0.52, "Y": -0.28, "H": 0.19}, "Y's_neighbours_Å": "H 1.50", "gap_at_Γ_eV": {"r²SCAN+rVV10": 1.04, "PBE0-D3(BJ)": 2.25}}, "top": {"distances_Å": {"M–X": 3.89, "M–Y": 2.38, "Y–H": 2.93, "X–H": 1.68}, "Bader_charges": {"M": 0.84, "X": -0.41, "Y": -0.45, "H": 0.1}, "gap_at_Γ_eV": {"r²SCAN+rVV10": 1.06, "PBE0-D3(BJ)": 2.28}}, "products": {"distances_Å": {"M–X": 3.74, "M–Y": 2.41, "Y–H": 2.3, "X–H": 1.49}, "Bader_charges": {"M": 0.82, "X": -0.29, "Y": -0.45, "H": 0.04}, "Y's_neighbours_Å": "Ge 2.41", "gap_at_Γ_eV": {"r²SCAN+rVV10": 1.05, "PBE0-D3(BJ)": 2.26}}, "atoms_about_M_at_the_top_Å": "Ge(M) 0.00 0.00 0.00; Se 0.98 1.58 1.46; Br(Y) 2.04 -0.84 -0.90; Se -1.23 1.57 -1.34; Ge -1.54 -1.96 0.17; H(H) -0.33 -1.83 -2.31; Se -0.58 -3.45 -1.38; Se(X) 0.14 -1.08 -3.73; Ge -1.19 -3.30 -4.00; Ge -1.26 0.24 -5.20", "rates": {"25 °C": {"log10_prefactor_per_s": 13.5, "log10_rate_once_there_per_s": -9.3, "log10_rate_at_1_bar_per_s": -9.4, "its_range_over_the_methods": [-13.7, -7.8], "free_energy_of_reaction_eV": 0.52}, "400 °C": {"log10_prefactor_per_s": 13.1, "log10_rate_once_there_per_s": 3.0, "log10_rate_at_1_bar_per_s": -0.6, "its_range_over_the_methods": [-2.9, 0.4], "free_energy_of_reaction_eV": 1.06}, "900 °C": {"log10_prefactor_per_s": 13.0, "log10_rate_once_there_per_s": 7.2, "log10_rate_at_1_bar_per_s": 2.3, "its_range_over_the_methods": [0.9, 2.8], "free_energy_of_reaction_eV": 1.74}}}, "doubts": ["Some of these results are doubtful; see the notes after them."], "notes_on_the_results": {"doubts": ["The path's stretches weren't all joined by saddles' own descents, so it may have a further hump."]}}], "run_times": ["r²SCAN+rVV10 relaxation of the film alone, in VASP, 3 runs (102 atoms): 829 to 2,407 s each on 16 vCPUs (Intel Xeon).", "a search for the reaction's paths with the learned potential PET-MAD and D3(BJ), 3 runs (104 atoms): 2,887 to 3,490 s each on 8 vCPUs (AMD EPYC).", "r²SCAN+rVV10 search for the saddle and its two sides, in VASP, with the learned potential PET-MAD choosing the steps, 6 runs (104 atoms): 7,867 to 14,679 s each on 16 vCPUs (AMD EPYC, Intel Xeon).", "r²SCAN+rVV10 relaxation of the products, in VASP, with the learned potential PET-MAD choosing the steps, 6 runs (104 atoms): 813 to 1,592 s each on 16 vCPUs (AMD EPYC, Intel Xeon).", "r²SCAN+rVV10 relaxation of the film once the gas is taken out, in VASP, with the learned potential PET-MAD choosing the steps, 7 runs (102 atoms): 416 to 1,639 s each on 16 vCPUs (AMD EPYC, Intel Xeon).", "a search for the molecule's other poses with the learned potential PET-MAD and D3(BJ), 6 runs (104 atoms): 44 to 75 s each on 4 vCPUs (AMD EPYC).", "r²SCAN+rVV10 relaxation of the intact molecule, in VASP, with the learned potential PET-MAD choosing the steps (104 atoms): 361 s on 16 vCPUs (AMD EPYC).", "single points in r²SCAN+rVV10, then rev-vdW-DF2, then r²SCAN, then PBE0-D3(BJ), in VASP, 23 runs (2 to 104 atoms): 338 to 10,506 s each on 16 vCPUs (AMD EPYC, Intel Xeon).", "r²SCAN+rVV10 vibrations of the reacting atoms, by finite differences, in VASP, 24 runs (102 to 104 atoms): 2,310 to 7,899 s each on 16 vCPUs (AMD EPYC, Intel Xeon).", "r²SCAN+rVV10 single points with no spin, opposed spins and as a triplet, in VASP, 12 runs (104 atoms): 1,465 to 2,802 s each on 16 vCPUs (AMD EPYC, Intel Xeon).", "r²SCAN+rVV10 relaxation and vibrations of the free gas, in VASP (2 atoms): 370 s on 16 vCPUs (AMD EPYC)."]}